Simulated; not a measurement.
{"material": "amorphous SiO₂/largely crystalline HfO₂ with an oxide layer of 75% Sc and 25% Gd", "family": "dipole layers between amorphous silica and largely crystalline hafnia", "design": {"dopant": "Sc", "codopant": "Gd", "share": 25}, "added_cations_1e14_per_cm2": {"Gd": 1.81, "Sc": 5.44}, "method": "Learned potentials made this structure. NEP89 quenched the two films, and PET-MAD relaxed them, and then, with every mass set to 25 u, melted the middle of the stack at 5000 K, held it at 3200 K for 4.5 ps, cooled it to 1400 K in 9 ps and then to 100 K, and relaxed it. r²SCAN in VASP at 420 eV (PAW, Γ point, dipole correction) then relaxed it for up to 12 steps, towards 0.12 eV/Å. Atoms tagged 0 stayed where the potentials put them, and those tagged 2 moved as one body. A threshold shift is the vacuum step of a blank, which is the same stack with a layer of HfO₂, less this stack's. The learned potential is poor for open 4f shells, so it melted Y in place of Gd, and only the DFT relaxation tells the two apart. There Gd is trivalent, with its 4f electrons held in the core, so their levels are left out of the gap. Our DFT code has no PAW file of Eu, Gd or Yb with 4f in the core, so VASP calculated these cells. The undoped ones are our DFT code's.", "check_against_measurements": "This method missed its check: for six elements, differences between mean shifts were 0.32 V off, where 0.25 was allowed and predicting no change gives 0.44. That supports a large change's direction, and not its size. The other quantities are unchecked. Measured with Gd alone, in other stacks: about −0.35 V from a cap of unknown dose, though +0.11 V without the gate's silicon overlayer (Caraveo-Frescas et al., Applied Physics Letters, 2012). Measured with Sc alone, in other stacks: −0.05 V for a whole film of its oxide, with fixed charge taken out (Adachi et al., ECS Transactions 11(4), 157, 2007).", "limits": "There is no silicon channel, gate metal or fixed charge, and the layer was put at the interface by hand. The potentials have no explicit long-range electrostatics. PET-MAD's energies favour large dipoles more than r²SCAN's do, so it probably exaggerates differences between layers. The slab's free faces can set its gap. The melt's height is fixed by an assumed volume for each oxide, which the added thickness mostly repeats.", "note": "This is one small glass. Its step scatters from glass to glass by 0.6 to 1.2 V, depending on the layer, so only the mean of many is a prediction. A state's shares are of its weight inside VASP's PAW spheres, and another division would give other shares.", "zero_of_the_shifts": "The blank only adds HfO₂ to HfO₂, which should shift nothing, yet its vacuum step lies 0.26 ± 0.05 V from that of the stack with no layer, for an unknown cause. So the zero of these shifts is unsure by about that much, and those from the blank were mostly more negative than the measured ones.", "threshold_shift_of_all_cells_V": {"mean": -0.302, "standard_error": 0.073, "cells": 128, "mean_from_the_stack_with_no_layer": -0.037}, "r2SCAN": {"vacuum_step_hafnia_less_silica_eV": -1.047, "slab_gap_eV": 4.241, "highest_filled_state_shares": {"O": 0.91, "Si": 0.0, "Hf": 0.08, "Gd": 0.0, "Sc": 0.0}, "lowest_empty_state_shares": {"O": 0.11, "Si": 0.02, "Hf": 0.03, "Gd": 0.04, "Sc": 0.8}, "threshold_shift_V": -0.243, "largest_force_left_eV_per_angstrom": 0.296, "dopants": {"Gd": {"effective_coordination_number": 5.19, "oxygen_bond_angstrom": 2.256, "share_of_its_oxygens_on_Si": 0.33, "share_of_its_oxygens_on_Hf": 0.75}, "Sc": {"effective_coordination_number": 4.48, "oxygen_bond_angstrom": 2.037, "share_of_its_oxygens_on_Si": 0.52, "share_of_its_oxygens_on_Hf": 0.52}}, "Si_O_Si_bridges": 41, "oxygens_on_one_Si": 14, "O_O_bonds": 0}, "structure_from_the_learned_potentials": {"cell_angstrom": [10.5, 10.5, 29.0], "elements": "O Si O Si O O O Si Si Si Si O O O O O O O Si O O O O O O O O Si Si O O O Si Si Si Si O O O O O Si O Si Si O O Si O O O Si Si Si O O Si O O O O O O O O O O Si Si O O Si O O O Hf Hf O O O O Hf Hf O O Hf O O O Hf Hf O Hf O O O O O O Hf Hf Hf O Hf Hf O O O O O O O O O Hf Hf Hf O O O O Hf Hf O O O Hf O O Hf O Hf Hf O Hf O O O O Hf O O O O O O Gd O O Sc O Sc O O O O Sc O Sc Sc Gd O Sc O", "tags": "00011100100010000111001100100010110000110000111000011111110011111011111012211122112222122111112111222211121111111112222122222211112121212212222211111111111111111111", "positions_angstrom": [[5.39, 8.342, 5.831], [2.246, 3.444, 5.914], [2.34, 6.485, 7.898], [2.1, 8.561, 11.679], [9.193, 5.313, 10.696], [6.1, 9.728, 13.774], [1.194, 2.421, 5.197], [0.856, 8.887, 6.413], [7.787, 4.75, 10.085], [4.861, 2.137, 6.529], [2.404, 6.354, 6.269], [0.125, 1.775, 7.522], [9.622, 9.099, 10.219], [1.341, 10.381, 5.975], [5.27, 7.155, 8.146], [6.27, 3.005, 6.541], [5.158, 4.375, 8.389], [3.204, 3.955, 9.956], [1.293, 0.959, 11.226], [6.415, 7.34, 12.766], [3.773, 2.955, 5.622], [7.704, 4.504, 8.425], [5.991, 1.716, 12.978], [4.209, 6.104, 11.33], [3.962, 6.274, 5.901], [1.108, 8.76, 8.01], [2.369, 7.867, 10.233], [6.443, 4.4, 7.394], [5.823, 9.786, 6.444], [7.312, 9.922, 5.855], [7.465, 0.053, 10.322], [1.628, 7.661, 5.674], [5.666, 6.843, 11.374], [9.999, 5.855, 16.544], [0.986, 2.712, 8.502], [5.941, 8.342, 9.002], [6.418, 5.698, 6.402], [5.719, 9.681, 8.073], [2.278, 10.151, 11.297], [0.525, 8.367, 12.203], [4.353, 1.982, 8.08], [0.433, 1.247, 6.018], [5.031, 0.62, 5.971], [8.786, 10.09, 6.408], [9.794, 9.353, 11.796], [5.412, 8.23, 10.517], [2.895, 8.004, 12.937], [1.553, 7.498, 8.912], [9.752, 8.802, 6.145], [9.444, 0.815, 5.556], [1.853, 4.984, 5.579], [3.074, 4.93, 11.293], [0.185, 5.241, 10.103], [7.196, 8.533, 13.604], [10.356, 0.42, 11.867], [1.893, 1.905, 12.386], [5.512, 0.681, 14.164], [4.996, 2.332, 10.516], [0.121, 3.906, 9.149], [8.699, 10.322, 8.023], [7.551, 8.193, 9.032], [6.658, 5.815, 10.6], [9.981, 4.39, 15.88], [0.26, 6.62, 9.28], [1.35, 1.688, 9.77], [2.088, 3.343, 7.513], [1.456, 5.282, 11.174], [8.325, 9.581, 9.389], [4.428, 3.168, 9.215], [7.638, 3.307, 10.746], [3.891, 0.985, 13.976], [5.295, 6.881, 6.544], [6.013, 3.991, 20.015], [7.745, 0.545, 23.799], [7.416, 9.295, 21.986], [4.659, 5.88, 19.76], [7.129, 0.47, 18.252], [0.564, 9.345, 17.839], [10.185, 0.55, 23.748], [4.888, 9.301, 21.79], [10.114, 0.878, 15.42], [4.436, 5.659, 16.446], [1.054, 4.045, 22.274], [2.494, 4.044, 23.801], [4.935, 7.55, 23.748], [8.89, 5.795, 23.374], [0.688, 3.974, 20.143], [7.744, 4.045, 23.803], [2.167, 2.295, 21.987], [9.852, 2.357, 19.689], [7.085, 7.75, 17.011], [3.463, 4.097, 20.085], [4.276, 2.382, 16.43], [2.628, 1.034, 16.358], [2.495, 0.544, 23.801], [5.658, 2.132, 18.156], [0.773, 0.607, 20.04], [1.118, 9.32, 14.858], [7.417, 2.296, 21.987], [3.639, 5.794, 23.376], [3.64, 9.294, 23.374], [6.304, 4.046, 22.276], [0.757, 7.661, 19.962], [6.888, 3.911, 18.15], [9.891, 9.304, 19.586], [2.167, 9.295, 21.986], [8.077, 2.231, 17.484], [3.415, 7.528, 19.777], [5.919, 5.883, 18.124], [8.647, 3.982, 19.29], [8.327, 9.587, 17.262], [3.34, 4.005, 15.812], [2.801, 7.108, 16.196], [0.565, 5.83, 17.868], [4.472, 2.325, 19.814], [1.053, 0.545, 22.275], [8.89, 2.296, 23.376], [10.185, 4.05, 23.745], [10.139, 2.302, 21.79], [5.87, 7.551, 20.24], [7.745, 7.545, 23.8], [1.054, 7.545, 22.273], [8.89, 9.295, 23.375], [2.494, 7.544, 23.799], [10.138, 9.304, 21.789], [10.138, 5.804, 21.789], [4.672, 9.219, 19.651], [7.896, 8.273, 15.072], [8.71, 0.587, 19.545], [2.096, 7.577, 18.201], [2.167, 5.794, 21.986], [2.066, 0.537, 18.308], [6.304, 7.545, 22.275], [6.053, 0.474, 20.082], [6.304, 0.544, 22.274], [3.484, 0.537, 19.83], [7.417, 5.794, 21.988], [10.186, 7.55, 23.745], [3.132, 9.31, 18.111], [3.64, 2.294, 23.376], [4.889, 2.301, 21.792], [4.934, 4.049, 23.747], [4.935, 0.547, 23.747], [4.888, 5.804, 21.791], [3.262, 5.684, 18.16], [5.952, 9.224, 18.045], [9.585, 5.993, 19.625], [8.521, 6.175, 17.24], [10.456, 7.119, 15.633], [9.722, 2.5, 16.423], [5.664, 7.099, 15.851], [6.821, 1.671, 11.14], [0.492, 2.334, 18.01], [5.778, 1.113, 15.692], [8.497, 9.097, 12.723], [3.132, 2.462, 18.226], [9.87, 9.329, 15.929], [5.751, 4.0, 16.45], [3.935, 2.304, 12.357], [1.985, 4.1, 18.633], [1.659, 0.793, 14.45], [8.597, 7.891, 19.418], [1.778, 7.553, 14.574], [3.438, 4.114, 12.631]]}, "structure_after_r2SCAN": {"cell_angstrom": [10.5, 10.5, 29.0], "elements": "O Si O Si O O O Si Si Si Si O O O O O O O Si O O O O O O O O Si Si O O O Si Si Si Si O O O O O Si O Si Si O O Si O O O Si Si Si O O Si O O O O O O O O O O Si Si O O Si O O O Hf Hf O O O O Hf Hf O O Hf O O O Hf Hf O Hf O O O O O O Hf Hf Hf O Hf Hf O O O O O O O O O Hf Hf Hf O O O O Hf Hf O O O Hf O O Hf O Hf Hf O Hf O O O O Hf O O O O O O Gd O O Sc O Sc O O O O Sc O Sc Sc Gd O Sc O", "tags": "00011100100010000111001100100010110000110000111000011111110011111011111012211122112222122111112111222211121111111112222122222211112121212212222211111111111111111111", "positions_angstrom": [[5.39, 8.342, 5.831], [2.246, 3.444, 5.914], [2.34, 6.485, 7.898], [2.123, 8.535, 11.629], [9.175, 5.321, 10.687], [6.017, 9.729, 13.578], [1.194, 2.421, 5.197], [0.856, 8.887, 6.413], [7.779, 4.734, 10.08], [4.861, 2.137, 6.529], [2.404, 6.354, 6.269], [0.125, 1.775, 7.522], [9.64, 9.138, 10.198], [1.341, 10.381, 5.975], [5.27, 7.155, 8.146], [6.27, 3.005, 6.541], [5.158, 4.375, 8.389], [3.178, 3.93, 9.952], [1.319, 0.941, 11.171], [6.38, 7.284, 12.699], [3.773, 2.955, 5.622], [7.704, 4.504, 8.425], [6.007, 1.729, 13.022], [4.172, 6.106, 11.243], [3.962, 6.274, 5.901], [1.108, 8.76, 8.01], [2.416, 7.863, 10.19], [6.443, 4.4, 7.394], [5.823, 9.786, 6.444], [7.312, 9.922, 5.855], [7.464, 0.049, 10.332], [1.628, 7.661, 5.674], [5.63, 6.813, 11.318], [9.672, 5.714, 16.171], [0.986, 2.712, 8.502], [5.941, 8.342, 9.002], [6.418, 5.698, 6.402], [5.719, 9.681, 8.073], [2.288, 10.128, 11.276], [0.528, 8.295, 12.106], [4.353, 1.982, 8.08], [0.433, 1.247, 6.018], [5.031, 0.62, 5.971], [8.786, 10.09, 6.408], [9.797, 9.321, 11.784], [5.4, 8.229, 10.506], [2.884, 7.945, 12.879], [1.553, 7.498, 8.912], [9.752, 8.802, 6.145], [9.444, 0.815, 5.556], [1.853, 4.984, 5.579], [3.045, 4.939, 11.263], [0.166, 5.245, 10.095], [7.101, 8.505, 13.506], [10.41, 0.377, 11.901], [1.94, 1.924, 12.28], [5.505, 0.649, 14.163], [5.008, 2.362, 10.53], [0.121, 3.906, 9.149], [8.699, 10.322, 8.023], [7.553, 8.192, 9.047], [6.626, 5.777, 10.564], [9.706, 4.252, 15.504], [0.255, 6.63, 9.283], [1.353, 1.655, 9.726], [2.088, 3.343, 7.513], [1.432, 5.282, 11.165], [8.323, 9.586, 9.386], [4.423, 3.168, 9.213], [7.662, 3.289, 10.751], [3.897, 1.173, 14.1], [5.295, 6.881, 6.544], [5.557, 3.889, 19.691], [7.248, 0.435, 23.418], [6.919, 9.185, 21.605], [4.242, 5.758, 19.41], [6.685, 0.396, 17.859], [0.189, 9.225, 17.508], [9.688, 0.44, 23.368], [4.391, 9.191, 21.409], [9.762, 0.749, 15.091], [4.129, 5.575, 16.144], [0.557, 3.935, 21.894], [1.997, 3.934, 23.42], [4.438, 7.439, 23.367], [8.393, 5.685, 22.994], [0.245, 3.85, 19.754], [7.247, 3.935, 23.423], [1.67, 2.185, 21.606], [9.406, 2.229, 19.314], [6.807, 7.636, 16.891], [3.019, 3.991, 19.722], [3.913, 2.267, 16.136], [2.323, 0.837, 16.121], [1.998, 0.434, 23.42], [5.257, 2.093, 17.843], [0.297, 0.464, 19.675], [0.846, 9.233, 14.646], [6.92, 2.186, 21.607], [3.142, 5.684, 22.995], [3.143, 9.183, 22.994], [5.807, 3.936, 21.895], [0.277, 7.58, 19.588], [6.489, 3.806, 17.84], [9.374, 9.213, 19.143], [1.67, 9.185, 21.606], [7.734, 2.168, 17.2], [2.981, 7.404, 19.465], [5.575, 5.732, 17.825], [8.179, 3.842, 19.025], [8.064, 9.534, 17.104], [2.939, 3.869, 15.625], [2.486, 6.992, 15.91], [0.23, 5.709, 17.499], [4.032, 2.226, 19.46], [0.556, 0.435, 21.895], [8.393, 2.185, 22.996], [9.688, 3.94, 23.364], [9.642, 2.192, 21.41], [5.427, 7.443, 19.863], [7.248, 7.435, 23.42], [0.557, 7.435, 21.892], [8.393, 9.185, 22.994], [1.997, 7.433, 23.418], [9.641, 9.194, 21.408], [9.641, 5.694, 21.409], [4.247, 9.117, 19.301], [7.675, 8.22, 14.993], [8.247, 0.505, 19.231], [1.713, 7.46, 17.911], [1.67, 5.684, 21.606], [1.658, 0.406, 18.026], [5.807, 7.435, 21.894], [5.586, 0.378, 19.701], [5.806, 0.434, 21.894], [3.041, 0.428, 19.512], [6.92, 5.684, 21.608], [9.688, 7.44, 23.365], [2.74, 9.181, 17.806], [3.142, 2.184, 22.996], [4.392, 2.191, 21.412], [4.437, 3.939, 23.367], [4.438, 0.436, 23.366], [4.391, 5.694, 21.41], [2.917, 5.592, 17.821], [5.594, 9.122, 17.735], [9.173, 5.844, 19.233], [8.192, 5.968, 16.879], [10.138, 6.983, 15.273], [9.337, 2.392, 16.077], [5.408, 7.002, 15.66], [6.82, 1.663, 11.172], [0.09, 2.174, 17.65], [5.771, 0.854, 15.728], [8.499, 9.04, 12.713], [2.719, 2.323, 17.891], [9.554, 9.218, 15.653], [5.394, 3.878, 16.081], [3.942, 2.371, 12.386], [1.596, 3.984, 18.239], [1.35, 0.743, 14.254], [8.099, 7.737, 18.899], [1.483, 7.454, 14.318], [3.432, 4.182, 12.628]]}, "run_times": ["melt and quench of 2 cells with the learned potential PET-MAD, 64 runs (164 atoms): 2,049 to 6,253 s each on 4 vCPUs (AMD EPYC, Intel Xeon).", "r²SCAN relaxation in VASP, 128 runs (164 atoms): 1,185 to 4,456 s each on 16 vCPUs (AMD EPYC, Intel Xeon).", "HSE06 single point in VASP, 4 runs (164 atoms): 1,251 to 1,996 s each on 16 vCPUs (AMD EPYC, Intel Xeon)."]}